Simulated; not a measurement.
{"formula": "Cs2AuBr5", "space_group": "I4mm", "property": "Mössbauer parameters", "of": {"nucleus": "197Au"}, "method": {"name": "r²SCAN+rVV10", "program": "dft", "known_error": "Those of linear gold(I) were 11 to 38% too small, and those of square-planar gold(III) up to 1.9 mm/s off, most of all where the measured one is near zero."}, "notes": ["Spin–orbit coupling is left out, which can move the gradients at and beside Au. In our tests it moved some heavy elements' by next to nothing, and Bi's in Bi₂Se₃ by over half."], "caution": "The crystal's structure or ground state is in some doubt; see the notes after the results.", "structure": {"cell": {"a": 7.593, "c": 10.306}, "sites": [["Cs", "4b", 0, 0.5, 0], ["Au", "2a", 0, 0, 0.2349], ["Br", "2a", 0, 0, 0.9361], ["Br", "8c", 0.2304, 0.2304, 0.2535]], "relaxed_in": "r²SCAN+rVV10", "starting_structure": "a calculated one from the Alexandria database"}, "values": {"sites": {"Au": {"isomer_shift_mm_per_s": null, "quadrupole_splitting_mm_per_s": -0.57, "Vzz_1e21_V_per_m2": -5.37, "asymmetry": 0, "Vzz_axis": "along c"}}}, "ground_state": {"method": "r²SCAN+rVV10", "program": "dft", "energy_above_hull_meV_per_atom": 18, "magnetic_order": "none"}, "notes_on_the_results": {"notes": ["The parameters are for atoms at rest. Velocities are for the γ ray of 77.3 keV. The splitting has the sign of eQVzz, for the ground level's tabulated quadrupole moment Q of +547 mb (Stone, IAEA, INDC(NDS)-0833, 2021).", "At Au the isomer shift comes out as −0.14 mm/s.", "By Löwdin's projections in the DFT code, Au's d orbitals hold 9.41 electrons, and dxy + dx²−y² − (dxz + dyz)/2 − dz² is −0.47, with z along the axis of Vzz. These counts move charge from anions to cations, so they compare only between sites with like neighbours, and to about 0.03 electron. A positive imbalance makes Vzz more positive, but uneven p orbitals, which aren't counted, often outweigh it.", "The isomer shift is against a source in Pt, from the density at the nucleus by a straight line that is fitted to the measured shifts of 12 sites. It misses those by nearly a fifth of their range, so the shift isn't given as a value.", "The remaining notes are on the crystal's structure and ground state.", "The crystal's relaxation moved far from the starting structure.", "In our tests on compounds of Rh, Ir, Pd, Pt or Au with oxygen or a halogen, so narrow a gap in r²SCAN+rVV10 was typically 45 to 65% narrower than HSE06's, which may itself be too wide."]}, "run_times": {"this_property": ["r²SCAN+rVV10 single point with electric field gradients (8 atoms, 5×5×5 k-mesh): 6 s on 4 vCPUs (AMD EPYC).", "r²SCAN+rVV10 single point (8 atoms, 5×5×5 k-mesh): 27 s on 4 vCPUs (Intel Xeon).", "Together these used 2.2 vCPU-minutes."]}}